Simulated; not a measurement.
{"step": "Mo(OH)* → MoO* + H*", "face": "hexagonal MoSi₂(10-11)", "about": "Part of a network of reactions for the thermal atomic layer deposition of MoSi2 on itself. The slab was cut from the crystal at rev-vdW-DF2's lattice (a = 4.612, c = 6.600 Å), and is 6.8 Å thick, with its lowest 45% of atoms held and Si outermost. In rev-vdW-DF2 it had the lowest surface energy, by only 0.7%, of 24 endings of 6 low-index faces that aren't polar, each in its smallest cell, at chemical potentials midway between those of the film's equilibria with its two neighbouring solids. In rev-vdW-DF2's tests of this slab with Cl, CO and an adatom, a finer k-mesh than the energies' moved an energy of adsorption by up to 0.02 eV (1.5%), a wider cell (where the site was the same) by 0.02 eV (1.3%), and more held layers by 0.03 eV (2.0%), where the percentages are of those energies' mean size. The solid MoSi2 of a cycle's reactions is the usual form, against which this one's static energy is +0.028 eV an atom in rev-vdW-DF2. The film is taken to be this form of the crystal, though it may grow in another, or be amorphous.", "method": "Plane-wave PAW DFT in our DFT code. rev-vdW-DF2 made the structures and vibrations, from starts that learned potentials proposed, and r²SCAN+rVV10, optB88-vdW and RPBE are single points on those structures. optB88-vdW is close kin to rev-vdW-DF2, so their agreement shows little, and RPBE has no dispersion, so it binds large fragments too weakly. A star marks what is adsorbed. Each fragment is alone in its cell on a clean face, where a film that grows is crowded and rough. Energies are electronic, with no zero-point energy unless they say so. The slab is Mo18Si42, with its lowest 27 atoms held, in a cell of 1.07 nm² by 22.5 Å, with a dipole correction. Its k-mesh is 2×2 shifted for structures and 3×3 for energies, which are extrapolated from a Gaussian smearing of 0.2 eV. Each energy had a search for lower electronic states. rev-vdW-DF2's also tested for a magnet, and the other methods have spin only where it found one. Wavenumbers are with the slab held still, so by the reduced mass the stretch of a bond to one of its atoms is too low, by up to about half where that atom is much the lighter. Reactants and products are each at their lowest found, and apart, from runs that aren't among those timed here. Atoms count as bonded within 1.22 times the sum of their covalent radii plus 0.1 Å, and hollows of different stacking aren't told apart.", "search": "The learned potential PET-MAD began 18 scans and 40 guesses with the bonds half made, and refined the lowest, which it also tried at 24 other places. Another learned potential climbed from 32 copies of the lowest tops. DFT tried 4 of the lowest paths, and a lower one may exist. Moves between sites and conformers are taken to be faster than the step. One calculator jumped between all these structures, which is the likely cause of any warning on its trajectory's energy.", "known_errors": ["Against 15 barriers of small molecules on Ru, Rh, Ir and NiAl, derived from measurements (three are those of functionals that match molecular beams, one of them RPBE), the mean absolute error was 0.41 eV (46% of the mean size) in rev-vdW-DF2, 0.50 (55%) in r²SCAN+rVV10, 0.35 (39%) in optB88-vdW and 0.16 (18%) in RPBE. On average rev-vdW-DF2 put the 7 from the gas 0.56 eV (77%) too low, the 5 splittings on the surface 0.29 eV (31%) too low and the 3 recombinations 0.28 eV (22%) too high. In rev-vdW-DF2, 29 differences between them of over 0.2 eV (0.87 on average) were 58% off, and 86% had the right sign. So rev-vdW-DF2 missed our pass mark (0.2 eV and 25%, with differences under 50% off and 85% right in sign). RPBE met it. Trends between faces are barely tested. No measured case had a halogen, a precursor or a large ligand, or was on Mo or a silicide.", "In all 26 whole reactions that were checked against tabulated enthalpies (of metal halides, carbonyls and RuO₄), all four methods put the way from the gaseous precursor to the film too far uphill, by a mean 1.6 to 1.9 eV a molecule (47% to 57% of the mean size). Their spread doesn't show this error, and how it's shared among the steps is unknown.", "A random 162 steps were searched again on PET-MAD alone, about three times as hard and from another seed. In rev-vdW-DF2 its top was over 0.1 eV lower (about 14% of a typical barrier) in 24, and that much higher in 11. Only 10 of the lower ones were converged saddles that lead to the products, and those were at most 0.5 eV lower.", "As a test of the program alone, VASP made r²SCAN+rVV10 single points on the same structures for 1099 steps of smaller fragments without spin. Its barriers differed from our DFT code's by a mean 0.004 eV (0.6% of their mean size), and by at most 0.03."], "outcome": "The top is a saddle that was converged on DFT's forces, with a negative curvature along its mode. DFT relaxations from its two sides gave the structures before and after it. Those could stop at 0.05 eV/Å, so either may be a shelf and no true minimum.", "top_above_the_reactants_eV": {"rev-vdW-DF2": 0.9, "r²SCAN+rVV10": 1.01, "optB88-vdW": 0.94, "RPBE": 1.01, "range": "0.11 eV, 11% of their mean size (0.11 eV without RPBE)"}, "reaction_energy_eV": {"rev-vdW-DF2": -0.4, "r²SCAN+rVV10": -0.3, "optB88-vdW": -0.52, "RPBE": 0.03, "range": "0.55 eV, 176% of their mean size (0.22 eV without RPBE)", "signs": "too near zero to tell"}, "rates": {"about": "By transition-state theory, at kT/h over the highest in free energy of the top and the two sides, with no tunnelling, diffusion or count of equivalent paths. Where two fragments meet, a constant is per site, and is to be multiplied by both coverages. The adsorbate's atoms vibrate harmonically on a rigid slab, with imaginary modes and those under 50 cm⁻¹ raised to that, which understates the entropy of what is loosely bound.", "°C": [200, 300, 400], "forward": {"rev-vdW-DF2_zero_point_change_to_the_top_eV": -0.15, "rev-vdW-DF2_prefactor_over_the_top_at_300_°C_per_s": "1.4e+12", "log10_rate_constant_per_s": {"rev-vdW-DF2": [4.1, 5.5, 6.5], "r²SCAN+rVV10": [3.0, 4.6, 5.7], "optB88-vdW": [3.7, 5.2, 6.2], "RPBE": [2.9, 4.5, 5.7], "range": [1.2, 1.0, 0.8], "range_without_RPBE": [1.1, 0.9, 0.8]}}, "backward": {"rev-vdW-DF2_zero_point_change_to_the_top_eV": -0.08, "rev-vdW-DF2_prefactor_over_the_top_at_300_°C_per_s": "1.6e+13", "log10_rate_constant_per_s": {"rev-vdW-DF2": [0.0, 2.4, 4.1], "r²SCAN+rVV10": [0.0, 2.4, 4.1], "optB88-vdW": [-1.6, 1.0, 2.9], "RPBE": [3.5, 5.3, 6.5], "range": [5.1, 4.3, 3.6], "range_without_RPBE": [1.6, 1.4, 1.2]}}}, "in_rev-vdW-DF2": {"apart": {"Mo(OH)*": "Mo to 1 Mo and 3 Si", "MoO*": "Mo to 2 Mo and 3 Si; O to 1 Mo and 1 Si", "H*": "H to 1 Mo and 1 Si"}, "along_the_path": {"before": {"eV_against_the_top_on_the_structures_mesh": -0.89, "parting_O2–H3_Å": 0.97, "bonded": "Mo to 1 Mo and 3 Si"}, "top": {"eV_against_the_top_on_the_structures_mesh": 0.0, "parting_O2–H3_Å": 1.37, "bonded": "Mo to 1 Mo and 3 Si; H to 1 Si"}, "after": {"eV_against_the_top_on_the_structures_mesh": -0.69, "parting_O2–H3_Å": 2.79, "bonded": "Mo to 1 Mo and 3 Si; H to 1 Si"}}, "at_the_top": {"bonds_to_the_slab_Å": {"Mo1–Si(s)": [2.39, 2.4, 2.41], "Mo1–Mo(s)": [2.68], "H3–Si(s)": [1.77]}, "own_bonds_Å": {"Mo1–O2": 1.8}, "bader_charge_e": -0.11, "bader_charges_e": {"Mo1": 0.72, "O2": -0.91, "H3": 0.09}, "work_function_eV": {"clean": 5.07, "with_it": 5.17}, "d_band_centre_of_the_bonded_atoms_when_clean_eV": -0.1, "largest_move_of_a_slab_atom_Å": 0.44, "wavenumbers_cm-1": "1353i 122 193 200 224 277 667 799 964", "structure_Å": "Mo1 0.00 0.00 0.82; O2 0.66 1.11 2.08; H3 0.97 2.26 1.39; Mo(s) 1.72 -0.55 -1.16; Si(s) -0.21 1.24 -1.21; Si(s) -2.28 -0.08 0.05; Si(s) -0.53 -2.23 0.10; Si(s) 0.97 3.36 0.01"}}, "run_times": ["a search for a fragment's poses with the learned potential PET-MAD (63 atoms): 139 s on 16 vCPUs (AMD EPYC).", "a search for a step's saddles with the learned potential PET-MAD (63 atoms): 454 s on 16 vCPUs (AMD EPYC).", "rev-vdW-DF2 search for a saddle and its ends in our DFT code, with the learned potential PET-MAD choosing the steps, 2 runs (63 atoms): 501 to 538 s each on 16 vCPUs (AMD EPYC, Intel Xeon).", "rev-vdW-DF2 relaxation of a slab in our DFT code (60 atoms): 35 s on 16 vCPUs (Intel Xeon).", "rev-vdW-DF2 single point on a slab in our DFT code, with a search for lower electronic states, 3 runs (60 to 63 atoms): 17 to 202 s each on 16 vCPUs (AMD EPYC).", "r²SCAN+rVV10 single point on a slab in our DFT code, with a search for lower electronic states, 2 runs (60 to 63 atoms): 61 to 71 s each on 16 vCPUs (AMD EPYC).", "optB88-vdW single point on a slab in our DFT code, with a search for lower electronic states, 2 runs (60 to 63 atoms): 85 to 101 s each on 16 vCPUs (Intel Xeon).", "RPBE single point on a slab in our DFT code, with a search for lower electronic states, 2 runs (60 to 63 atoms): 24 to 34 s each on 16 vCPUs (Intel Xeon).", "searches for saddles and their ends with a learned potential, and not DFT (63 atoms): 14 s on one shared H100.", "rev-vdW-DF2 force constants of an adsorbate by finite differences in our DFT code (63 atoms): 271 s on 16 vCPUs (Intel Xeon)."]}